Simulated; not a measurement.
{"formula": "Mg3WO6", "space_group": "P2_1/c", "property": "Seebeck coefficient against doping and temperature", "of": {"carriers": "holes"}, "method": {"name": "Boltzmann equation at a constant relaxation time, on HSE06's bands with spin–orbit coupling, as our own script fitted them to its levels and r²SCAN's", "program": "The DFT code and BoltzTraP2 26.3.1", "known_error": "In our only tests with gaps over 1 eV in r²SCAN, on three oxides and TiCoSb, whose gaps reach 2.2 eV, it fell short of all 14 measured coefficients, typically by a third."}, "notes": ["BoltzTraP2 interpolated the bands from 225 k-points that symmetry leaves distinct, and misses further points near the edges by about 2 meV.", "Each mass is that of one parabolic band with as many holes and the same conductivity or Seebeck coefficient.", "The values without an axis are for grains of all orientations side by side. In so low a symmetry the axes are the conductivity's principal ones, which are found anew at each doping and temperature.", "While one sign of carrier conducts, the coefficient depends on how the relaxation time changes with energy, and not on its length. The second set of values has scattering in proportion to the density of states, which in doped crystals missed measurements by more, nearly always falling short, and sometimes had the wrong sign.", "Doping only moves the Fermi level in the static crystal's bands, which is crude at 10²¹ per cm³. Phonon drag and polarons are left out, and whether the crystal can be so doped or so heated isn't calculated.", "The remaining notes are on the crystal's structure and ground state.", "In a wide-gap oxide of Ti, V, Nb, Ta, Mo or W, the gap in r²SCAN is typically 0 to 15% below the measured edge of absorption, by our tests."], "caution": "Some of these results are doubtful; see the notes after them.", "values": {"net_doping_per_cm3": [1e+18, 1e+19, 1e+20, 1e+21], "seebeck_coefficient_microvolt_per_K": {"300 K": [701, 503, 309, 136], "600 K": [794, 595, 398, 207], "900 K": [844, 646, 448, 253]}, "seebeck_coefficient_with_scattering_by_density_of_states_microvolt_per_K": {"300 K": [619, 421, 231, 90], "600 K": [728, 530, 334, 149], "900 K": [784, 585, 387, 194]}, "seebeck_coefficient_by_axis_microvolt_per_K": {"best conducting": {"300 K": [684, 486, 292, 123], "600 K": [785, 586, 390, 203], "900 K": [841, 643, 445, 251]}, "second": {"300 K": [709, 512, 320, 154], "600 K": [808, 610, 412, 220], "900 K": [859, 660, 462, 267]}, "third": {"300 K": [726, 528, 332, 141], "600 K": [793, 595, 396, 198], "900 K": [832, 634, 435, 239]}}, "conductivity_over_relaxation_time_1e18_per_ohm_m_s": {"300 K": [0.0089, 0.088, 0.86, 7.5], "600 K": [0.0066, 0.066, 0.65, 6.0], "900 K": [0.005, 0.05, 0.5, 4.7]}, "conductivity_over_relaxation_time_by_axis_1e18_per_ohm_m_s": {"best conducting": {"300 K": [0.013, 0.13, 1.3, 10], "600 K": [0.0087, 0.087, 0.86, 7.9], "900 K": [0.0065, 0.065, 0.64, 6.1]}, "second": {"300 K": [0.0068, 0.068, 0.66, 6.1], "600 K": [0.0056, 0.056, 0.56, 5.3], "900 K": [0.0046, 0.046, 0.45, 4.4]}, "third": {"300 K": [0.0065, 0.065, 0.65, 6.1], "600 K": [0.0054, 0.054, 0.53, 4.9], "900 K": [0.0039, 0.039, 0.39, 3.6]}}, "fermi_level_below_the_valence_band_top_eV": {"300 K": [-0.14, -0.08, -0.02, 0.06], "600 K": [-0.36, -0.24, -0.12, 0.01], "900 K": [-0.59, -0.42, -0.24, -0.05]}, "conductivity_mass_in_electron_masses": {"300 K": [3.2, 3.2, 3.3, 3.8], "600 K": [4.3, 4.3, 4.3, 4.7], "900 K": [5.6, 5.6, 5.7, 6.0]}, "seebeck_mass_in_electron_masses": {"300 K": [5.0, 5.0, 5.1, 5.3], "600 K": [5.1, 5.1, 5.1, 5.1], "900 K": [5.0, 5.0, 5.0, 5.0]}, "highest_power_factor_over_relaxation_time_1e10_W_per_m_K2_s": {"300 K": 14, "600 K": 26, "900 K": 30}, "doping_at_that_power_factor_per_cm3": {"300 K": 8e+20, "600 K": 1e+21, "900 K": 1e+21}, "seebeck_coefficient_at_that_power_factor_microvolt_per_K": {"300 K": 152, "600 K": 207, "900 K": 253}, "gap_of_these_bands_eV": 4.6}, "structure": {"cell": {"a": 5.095, "b": 5.3, "c": 9.093, "beta": 123.81}, "sites": [["Mg", "2a", 0, 0, 0], ["Mg", "4e", 0.2287, 0.0527, 0.7363], ["W", "2d", 0.5, 0, 0.5], ["O", "4e", 0.1316, 0.1764, 0.4456], ["O", "4e", 0.2507, 0.6978, 0.4172], ["O", "4e", 0.3925, 0.074, 0.2636]], "relaxed_in": "r²SCAN", "starting_structure": "a calculated one from the Materials Project"}, "ground_state": {"method": "r²SCAN", "program": "dft", "energy_above_hull_meV_per_atom": 62, "magnetic_order": "none"}, "notes_on_the_results": {"notes": ["The bands are r²SCAN's, corrected by a fit to HSE06's own levels at 41 k-points. Near the edges the fit misses a point that is left out of it by about 3 meV, on average.", "The bands have a gap of 4.60 eV, against a gap of 3.58 eV in r²SCAN with spin–orbit coupling.", "Within 0.3 eV of their top, the valence bands have maxima at Γ (one valley), at a point near k = (0.04, 0.24, −0.02) (2 valleys, 0.18 eV lower), at a point near k = (0, 0.14, 0) (2 valleys, 0.22 eV lower), at the zone-boundary point k = (0.5, 0, −0.5) (one valley, 0.22 eV lower) and further off at other points. Here k is in the reciprocal axes of the conventional cell. Valleys with a barrier of under 15 meV between them count as one.", "The highest power factor is sought among the dopings of 10¹⁷ to 10²¹ per cm³ that give the coefficient the carriers' own sign, and leave the Fermi level within 0.5 eV of the gap. At 600 and 900 K it is still rising at one of those limits.", "The remaining notes are on the crystal's structure and ground state.", "Another structure of this formula, one from Alexandria in space group R-3, lies 29 meV per atom below the crystal."]}, "run_times": {"this_property": ["r²SCAN+SOC single point with band energies, 6 runs (20 atoms, 54 k-points): from 12 s (bands at 12 k-points) to 37 s (bands at 91 k-points) on 16 vCPUs (AMD EPYC), summing to 2.2 min.", "Gaussian-process model of a hybrid's correction to the bands, 3 runs: 2 to 3 s each on 4 vCPUs (AMD EPYC), summing to 7 s.", "HSE06+SOC single point with band energies, 3 runs (20 atoms, 24 k-points, light settings): from 1.8 min (bands at 9 k-points) to 1.8 min (bands at 12 k-points) on 16 vCPUs (AMD EPYC), summing to 5.4 min.", "BoltzTraP2, band interpolation and Boltzmann transport (20 atoms, 19 bands, 225 irreducible k-points): 11 s on 4 vCPUs (AMD EPYC).", "BoltzTraP2, band interpolation and search for valleys (20 atoms, 19 bands, 225 irreducible k-points): 5 s on 4 vCPUs (AMD EPYC).", "Together these used 2.1 vCPU-hours."]}}